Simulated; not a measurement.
{"formula": "TiSiO4", "space_group": "F-43m", "property": "point defect", "of": {"defect": "N on O's site"}, "method": {"name": "r²SCAN supercell at one k-point, searched from several starting structures in PBEsol, corrected for its size, and set against HSE06's band edges", "program": "VASP 6.6.1, with our DFT code for the band edges and the permittivity, and pydefect 0.10.1 for the correction", "known_error": "Twenty-four acceptors' levels were 0.26 eV from measured ones on average, and mostly too deep; formation energies were 0.5 eV off for Schottky and Frenkel pairs, nearly all in halides, and a like calculation of neutral oxygen vacancies was 0.8 eV off."}, "notes": ["Charges from +1 to −1 were calculated, in a supercell of 48 atoms whose images lie 11.2 Å apart. There, at one mean-value k-point, away from Γ, VASP relaxed ten defect structures with PBEsol, and then, with r²SCAN, the best at each charge that the defect held. A relaxation stops, often at its first step in the second functional, once it is predicted to gain under 4 meV more in the first or 8 meV in the second, and that gain is counted. One that runs out of steps may have up to 50 meV left. The size correction (after Kumagai and Oba) uses a static permittivity of 4.7.", "Each charge's spin was chosen at a k-point that splits degenerate levels, and in PBEsol unless another came close there, so a higher one may be the true one. Only the nearest neighbours are listed, so longer bonds may be left out. In such a compound of Ti, HSE06's gap may be too wide as well as too narrow, and the levels' depths err with it. The edges' error also passes into the formation energies of charged states, and of those with a shallow or localised carrier.", "The remaining notes are on the crystal's structure and ground state.", "In a wide-gap oxide of Ti, V, Nb, Ta, Mo or W, the gap in r²SCAN is typically 0 to 15% below the measured edge of absorption, by our tests."], "caution": "Some of these results are doubtful; see the notes after them.", "values": {"host_band_gap_eV": 5.86, "stable_charges": [1, 0, -1], "transition_levels": [{"charges": "+1/0", "above_valence_band_eV": 1.27, "below_conduction_band_eV": 4.59}, {"charges": "0/-1", "above_valence_band_eV": 3.04, "below_conduction_band_eV": 2.82}], "formation_energy_with_fermi_level_at_valence_band_top_eV": {"+1": 1.41, "0": 2.67, "-1": 5.71}, "formation_energy_with_fermi_level_in_mid_gap_eV": 2.67, "growth_for_these_energies": {"favours_the_defect": "most", "chemical_potentials_from_elements_at_0_K_eV": {"N": -1.03, "O": -3.56}, "in_equilibrium_with": ["the phases into which the crystal would decompose, in its place", "N₂ gas at 1000 K and 1 bar", "solid TiO₂ from the Materials Project", "solid TiN from the Materials Project"]}, "unpaired_electrons": {"+1": 2, "0": 1, "-1": 0}, "capture_of_a_carrier": {"charge_before": -1, "captures": "hole", "zero_phonon_line_eV": 3.04, "relaxation_energy_eV": 1.05, "mean_phonon_energy_meV": 98, "huang_rhys_factor": 10.8, "classical_barrier_to_nonradiative_capture_eV": 0.93, "emission_peak_if_radiative_eV": 1.98, "emission_width_at_300_K_eV": 0.77}}, "structure": {"cell": {"a": 7.89}, "sites": [["Ti", "4a", 0, 0, 0], ["Si", "4c", 0.25, 0.25, 0.25], ["O", "16e", 0.1316, 0.1316, 0.1316]], "relaxed_in": "r²SCAN", "starting_structure": "a calculated one from the Alexandria database"}, "ground_state": {"method": "r²SCAN", "program": "our DFT code", "energy_above_hull_meV_per_atom": 85, "magnetic_order": "none"}, "notes_on_the_results": {"notes": ["Aligned by the mean electrostatic potential, HSE06's valence-band top lies 0.76 eV below r²SCAN's, and its conduction-band bottom 0.55 eV above r²SCAN's, whose gap is 4.55 eV with the supercell's settings. Unless it is said below, a deep level stays put while those edges move, so its depth changes by that edge's shift.", "At a charge of −1, it has 1 Si at 1.65 Å and 1 Ti at 1.76 Å, where O had 1 Si at 1.62 Å and 1 Ti at 1.80 Å, and lies 0.5 Å off the site. At a charge of 0, with one unpaired electron and 79% of the atoms' spin on one N, it has 1 Si at 1.72 Å and 1 Ti at 1.90 Å, where O had 1 Si at 1.62 Å and 1 Ti at 1.80 Å, and lies 0.5 Å off the site. At a charge of +1, with two unpaired electrons and 74% of the atoms' spin on one N, it has 1 Si at 1.77 Å and 1 Ti at 2.03 Å, where O had 1 Si at 1.62 Å and 1 Ti at 1.80 Å.", "These energies put the crystal 85 meV per atom above its competing phases of other formulas, so it is taken as level with them, which narrows the chemical potentials' range or fixes them.", "At a charge of −1 the defect can capture a hole from the valence-band top, which frees 3.04 eV. The atoms then move, by 1.2 amu^½ Å in mass-weighted distance, and give 1.05 eV to phonons, so the emission peaks at 1.98 eV. Of that relaxation, 0.39 eV is the correction for the cell's size, mostly for the ions' polarisation beyond it. The motion and its forces are only those within the cell. By the forces that set off that motion, the phonons' mean energy is 98 meV, and so the Huang–Rhys factor is 11. That makes the band 0.75 eV wide at half its height in the cold, and 0.77 eV at 300 K. The two states' parabolas cross 0.93 eV up, which is the classical barrier to capture without light. Any error in HSE06's gap passes into these energies. Stiff modes rule the phonons' mean energy, so the Huang–Rhys factor is a lower bound. The hole is taken from its band's edge, though by this method it first traps itself in this crystal, by 0.41 eV, which would lower the zero-phonon line by as much. In our tests in GaN, this method's emission peaks were 0.15 to 0.9 eV too low.", "N₂ and O₂ are taken as no richer than at 1000 K and 1 bar, and all else is at 0 K. With the Fermi level less than 0.15 eV below the conduction-band bottom its energy is below zero, so it would form until it had pushed the Fermi level back. No growth is in equilibrium with so unstable a crystal. Its own atoms' chemical potentials are on average 0.08 eV higher than those that are used, and one element's may be many times that, which would shift the formation energies, but not the levels."]}, "run_times": {"this_property": ["Our DFT code, r²SCAN single point (6 atoms, 4×4×4 k-mesh): 4 s on 4 vCPUs (AMD EPYC).", "Our DFT code, HSE06 single point (6 atoms, 4×4×4 k-mesh): 13 s on 16 vCPUs (AMD EPYC).", "Our DFT code, r²SCAN single point with band energies (6 atoms, 6×6×6 k-mesh, bands at 4 k-points): 5 s on 4 vCPUs (AMD EPYC).", "Our DFT code, r²SCAN DFPT Γ-point phonons, permittivity and Born charges with their ground state (6 atoms, 4×4×4 k-mesh, further k-points of its own for the field's response): 20 s on 4 vCPUs (AMD EPYC).", "pydefect, finite-size charge corrections, 9 runs: 2 to 3 s each on 4 vCPUs (AMD EPYC), summing to 20 s.", "Its runs, timed or not, include those on the perfect crystal, and any on an element, but not those behind its hull of competing phases."]}}